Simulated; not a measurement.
{"formula": "Li2EuSiS4", "space_group": "I-42m", "property": "effective masses", "method": {"name": "r²SCAN without spin–orbit coupling or phonons, as the bare bands' conductivity masses, averaged over each edge's carriers at 300 K", "program": "The DFT code and BoltzTraP2 26.3.1", "known_error": "We have no test on magnets or on bands as narrow as its holes', whose masses depend strongly on the functional, and whose real carriers often hop as small polarons."}, "notes": ["A carrier's mass is the harmonic mean over directions.", "The distance to the next band is the least at one k-point, among the states within 0.1 eV of the edge.", "A density-of-states mass is that of one band with both spins which would hold as many carriers.", "Spin–orbit coupling on its heavy atoms can change the masses markedly.", "Spin–orbit coupling splits a degenerate valence top, and can make the holes' density-of-states mass lighter.", "The moments are held in their order, which a real crystal may have lost at 300 K. Another order, even of nearly the same energy, can halve or double a heavy mass.", "Values are capped at 50 mₑ. A heavier mass is only rough, and the interpolation's noise can make it far too light.", "r²SCAN puts europium's filled 4f states too high, so the holes here may be theirs where a real crystal's aren't.", "Coordinates of k are in the reciprocal axes of the conventional cell.", "The remaining notes are on the crystal's structure and ground state.", "r²SCAN can make the volume of a compound of divalent Eu 5% too small.", "r²SCAN puts europium's filled 4f states too high, so the real gap may be much wider than r²SCAN's.", "r²SCAN can choose the wrong magnetic order, or give one to a crystal that really has none."], "caution": "Some of these results are doubtful; see the notes after them.", "values": {"electron_mass_mₑ": 0.44, "electron_masses_by_direction_mₑ": {"in the ab plane": 0.48, "along c": 0.38}, "electron_density_of_states_mass_mₑ": 0.27, "effective_density_of_conduction_states_at_300_K_per_cm3": 3.6e+18, "conduction_bottom_at": "zone-boundary point k = (0, 0, 1)", "distance_to_the_next_conduction_band_of_its_spin_eV": 1.47, "distance_to_the_conduction_bottom_of_the_other_spin_eV": 0.19, "hole_mass_mₑ": "over 50", "hole_masses_by_direction_mₑ": {"in the ab plane": "over 50", "along c": "over 50"}, "hole_density_of_states_mass_mₑ": "over 50", "valence_top_at": "zone-boundary point k = (0, 0, 1)", "distance_to_the_next_valence_band_of_its_spin_eV": 0.0, "distance_to_the_valence_top_of_the_other_spin_eV": 2.17}, "structure": {"cell": {"a": 6.477, "c": 7.636}, "sites": [["Li", "4d", 0, 0.5, 0.25], ["Eu", "2a", 0, 0, 0], ["Si", "2b", 0, 0, 0.5], ["S", "8i", 0.1914, 0.1914, 0.3416]], "relaxed_in": "r²SCAN", "starting_structure": "a calculated one, made by putting other elements into a structure from the Materials Project or the Crystallography Open Database and relaxing it with the learned potential PET-OMat"}, "ground_state": {"method": "r²SCAN", "program": "dft", "energy_above_hull_meV_per_atom": 0, "magnetic_order": "ferromagnetic", "kind_of_order_is_decided_in_this_method": false}, "notes_on_the_results": {"notes": ["Holes, whose edge lies at the zone-boundary point k = (0, 0, 1): 130 mₑ in the ab plane and 240 along c, with a harmonic mean of 150. Their density-of-states mass, that of one band with both spins which would hold as many carriers as all their valleys do, is 52 mₑ. Two bands of one spin meet at the edge, to within 5 meV. The other spin's edge lies about 2.17 eV lower.", "The gap of these bands, 0.79 eV, is well under HSE06's, 2.63, so their edges may be other states than the real ones, or have other shapes.", "The interpolation failed our checks on a uniform k-mesh of 343 points, so these masses are from one of 1,000, with any finer points near the band edges.", "The remaining notes are on the crystal's structure and ground state.", "The magnetic order is undecided, since the lowest states are too close to rank with confidence.", "The gap depends on the order: in r²SCAN and on the same k-points, another state, with opposed spins and no net moment, has a gap that is 0.10 eV wider."]}, "run_times": {"this_property": ["r²SCAN single point with band energies, 6 runs (8 atoms, 256 k-points, spin-polarised): from 30 s (bands at 45 k-points) to 41 s (bands at 40 k-points) on 4 vCPUs (Intel Xeon), summing to 3.6 min.", "r²SCAN single point with band energies, 8 runs (8 atoms, 256 k-points, spin-polarised): from 6 s (bands at 108 k-points) to 27 s (bands at 320 k-points) on 16 vCPUs, summing to 1.7 min.", "BoltzTraP2, band interpolation and Boltzmann transport, 2 runs (8 atoms, 9 bands): 15 s (169 irreducible k-points) and 56 s (336 irreducible k-points) on 4 vCPUs (AMD EPYC).", "Together these used 46 vCPU-minutes."]}}